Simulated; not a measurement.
{"material": "amorphous Sn₆₄Ga₂₀Si₁₆ oxide", "family": "amorphous oxide semiconductors", "design": {"base": "Sn", "second": "Si", "second_percent": 16, "third": "Ga", "third_percent": 20, "fourth": null, "fourth_percent": 0}, "nominal_atomic_percent": {"Ga": 6.9, "O": 65.52, "Si": 5.52, "Sn": 22.07}, "method": "One cell of this glass, which learned potentials quenched from the melt and DFT then relaxed. One cell's values scatter about the glass's. Springs kept the hot anions from pairing. So fast a quench leaves more disorder than a real glass has, and the composition may really crystallise or unmix. VASP then calculated the cells in r²SCAN+rVV10 at one k-point, without spin. A cell counts as relaxed if no force is over 0.15 eV/Å. A learned potential proposes how the ions follow a strain or a field, and directions in which it slides are pinned. That can leave one cell's modulus a fifth too high. The moduli are Voigt's averages, an upper bound. Neighbours are counted within 1.32 times the cation's usual distance to its three nearest anions, and their means are over the cations. The mean bond length averages each kind of bond's median. The formation energy is from the elements' crystals and molecules, whose runs had their own cutoff and k-meshes, with no correction. The electrons' responses are plain r²SCAN's. ε∞ is from our DFT code, by perturbation theory on a 3×3×3 mesh, with the cells as VASP had relaxed them. The ions' part of κ is VASP's, with Born charges from a finite field at one k-point. The spectrum is VASP's, of independent electrons on a 3×3×3 mesh, with the empty bands raised by HSE06's shift. Tauc's line is fitted where α is 30,000 to 200,000 per cm, and no gap is given where it ends well below the cells' lowest transitions. The index is at 633 nm, from our DFT code's ε∞, with that spectrum's dispersion.", "check_against_measurements": {"summary": "Against measurements on dense films and bulk glasses of oxides and oxynitrides, this method's mean error, and its root-mean-square error in a change, were: density 1% low and 5% (45 cases); Young's modulus 18% low and 21% (29 cases); index 1% high and 3% (34 cases); dielectric constant κ 3% low and 37% (76 cases); Tauc gap 13% low and 23% (31 cases, and 1 with no value). Over amorphous materials of all sorts, they were 1% high and 2% for 50 bond lengths, and 1% high and 13% for 53 coordination numbers. No formation energy or thermal conductivity was compared. Those cases had ε∞ from VASP's finite field at one k-point, so the index and κ with our DFT code's ε∞ haven't been compared with measurements.", "properties": {"density": {"bar": "met", "least_change_taken_as_resolved": "12%"}, "Young's modulus": {"bar": "missed, with an error in a change of 21% (23% among films), against a bar of 11% and 64% for predicting no change", "least_change_taken_as_resolved": "26%"}, "refractive index": {"bar": "missed, with an error in a change of 4.1% among films, against a bar of 3.5% and 19% for predicting no change", "least_change_taken_as_resolved": "7%"}, "dielectric constant κ": {"bar": "missed, with an error in a change of 37% (45% among films), against a bar of 15% and 90% for predicting no change", "least_change_taken_as_resolved": "57%"}, "mean bond length": {"bar": "missed, with an error in a change of 2.7% among films, against a bar of 2% and 22% for predicting no change", "least_change_taken_as_resolved": "4%"}, "mean coordination number": {"bar": "missed, with an error in a change of 13% (15% among films), against a bar of 10% and 69% for predicting no change", "least_change_taken_as_resolved": "17%"}}}, "atoms_in_the_cell": {"Ga": 6, "O": 65, "Si": 6, "Sn": 22}, "density_g_per_cm3": 5.532, "youngs_modulus_gpa": 117.923, "mean_coordination": 5.265, "mean_bond_length_angstrom": 1.982, "formation_energy_ev_per_atom": -1.953, "static_dielectric_constant": 11.291, "refractive_index": 1.97, "bulk_modulus_gpa": 100.089, "shear_modulus_gpa": 45.228, "electronic_dielectric_constant": 3.734, "hse06_gap_between_levels_at_gamma_ev": 2.785, "failures": [], "structure_from_the_learned_potential": {"cubic_cell_side_angstrom": 10.877, "positions_angstrom": {"Ga": [[10.44, 6.583, 9.261], [8.56, 0.527, 2.379], [10.153, 9.523, 9.016], [0.559, 7.615, 3.353], [6.129, 5.806, 4.199], [9.845, 2.506, 7.177]], "O": [[0.281, 5.443, 8.019], [8.447, 0.241, 0.462], [4.047, 9.235, 6.93], [1.059, 2.501, 10.308], [9.578, 3.546, 3.634], [3.372, 7.295, 10.033], [0.319, 8.2, 9.934], [5.762, 2.994, 6.058], [5.476, 9.353, 9.378], [4.631, 7.485, 1.59], [9.105, 0.967, 6.354], [7.735, 9.845, 3.118], [4.129, 0.797, 6.065], [0.483, 8.77, 1.774], [1.767, 10.454, 5.528], [8.781, 6.683, 5.544], [8.382, 10.28, 8.709], [9.524, 3.823, 10.482], [3.524, 6.031, 6.46], [3.071, 3.245, 6.075], [4.981, 9.388, 4.061], [6.571, 0.23, 6.981], [3.583, 1.851, 0.34], [0.839, 3.856, 1.823], [6.947, 7.328, 3.426], [4.389, 6.039, 3.767], [0.849, 4.372, 5.549], [4.137, 1.504, 3.407], [0.105, 10.123, 7.426], [5.693, 10.684, 1.371], [9.674, 1.949, 1.55], [2.347, 9.698, 3.232], [3.471, 4.175, 9.622], [3.538, 4.926, 1.504], [1.669, 7.818, 7.693], [1.23, 0.714, 1.683], [8.985, 2.081, 8.682], [2.88, 10.796, 8.77], [8.212, 4.478, 1.638], [6.249, 5.771, 6.097], [8.706, 9.549, 6.159], [9.207, 6.288, 10.683], [0.083, 0.096, 10.026], [10.057, 0.643, 3.712], [2.439, 9.766, 0.522], [5.958, 7.001, 8.408], [0.962, 5.779, 0.054], [9.343, 7.873, 8.374], [6.139, 5.707, 10.867], [6.561, 3.671, 8.902], [5.853, 0.974, 9.644], [1.554, 2.121, 4.287], [10.235, 8.858, 4.24], [5.985, 3.029, 0.676], [7.127, 4.328, 4.005], [10.204, 6.188, 2.922], [8.18, 5.414, 8.215], [2.201, 7.018, 2.311], [6.802, 8.498, 0.539], [0.682, 6.725, 5.02], [0.695, 2.093, 6.795], [7.356, 1.995, 2.802], [8.958, 3.851, 6.222], [6.631, 8.268, 6.135], [4.309, 2.048, 8.074]], "Si": [[8.105, 10.768, 7.147], [1.554, 10.012, 1.906], [8.01, 3.521, 2.94], [1.544, 2.905, 5.694], [4.358, 2.371, 6.481], [3.71, 6.291, 2.335]], "Sn": [[1.59, 6.132, 6.722], [4.949, 2.87, 9.837], [6.862, 10.336, 10.482], [2.214, 4.094, 0.235], [1.818, 7.709, 0.274], [10.142, 5.092, 1.186], [10.005, 5.231, 4.825], [5.96, 8.885, 2.41], [7.813, 7.185, 7.379], [10.53, 10.523, 5.436], [9.855, 1.795, 10.419], [5.323, 7.42, 10.36], [5.253, 1.683, 1.859], [0.266, 2.176, 2.832], [7.743, 4.836, 10.226], [3.586, 10.735, 4.381], [2.032, 0.73, 10.445], [4.916, 10.844, 8.074], [2.057, 9.645, 7.341], [4.876, 7.382, 6.76], [8.233, 8.43, 4.527], [7.078, 4.129, 6.985]]}}, "structure_relaxed_by_dft": {"cubic_cell_side_angstrom": 10.836, "positions_angstrom": {"Ga": [[10.383, 6.533, 9.209], [8.514, 0.527, 2.379], [10.092, 9.478, 8.995], [0.579, 7.586, 3.341], [6.132, 5.795, 4.196], [9.865, 2.528, 7.189]], "O": [[0.276, 5.384, 7.972], [8.399, 0.254, 0.464], [4.034, 9.22, 6.887], [1.036, 2.5, 10.256], [9.563, 3.515, 3.629], [3.357, 7.26, 9.987], [0.333, 8.163, 9.864], [5.787, 2.98, 6.009], [5.426, 9.334, 9.334], [4.603, 7.456, 1.583], [9.129, 0.986, 6.347], [7.678, 9.817, 3.12], [4.129, 0.806, 6.016], [0.453, 8.715, 1.731], [1.764, 10.395, 5.535], [8.746, 6.664, 5.519], [8.324, 10.24, 8.685], [9.492, 3.82, 10.431], [3.549, 5.955, 6.442], [3.099, 3.26, 5.989], [4.907, 9.31, 4.028], [6.552, 0.273, 6.95], [3.547, 1.871, 0.339], [0.841, 3.835, 1.832], [6.941, 7.298, 3.388], [4.384, 6.011, 3.771], [0.858, 4.338, 5.489], [4.053, 1.48, 3.357], [0.102, 10.048, 7.404], [5.656, 10.648, 1.357], [9.619, 1.968, 1.552], [2.261, 9.637, 3.24], [3.45, 4.191, 9.575], [3.534, 4.873, 1.523], [1.751, 7.735, 7.684], [1.216, 0.718, 1.674], [8.921, 2.067, 8.649], [2.861, 10.774, 8.734], [8.178, 4.464, 1.642], [6.248, 5.749, 6.101], [8.67, 9.542, 6.126], [9.16, 6.289, 10.659], [0.064, 0.094, 9.998], [10.01, 0.617, 3.685], [2.426, 9.732, 0.519], [5.931, 7.008, 8.369], [0.957, 5.746, 0.045], [9.296, 7.839, 8.323], [6.09, 5.678, 10.819], [6.541, 3.662, 8.867], [5.819, 0.993, 9.605], [1.514, 2.026, 4.321], [10.198, 8.818, 4.21], [5.97, 3.03, 0.673], [7.16, 4.333, 4.028], [10.169, 6.159, 2.925], [8.165, 5.401, 8.201], [2.185, 6.968, 2.308], [6.784, 8.467, 0.526], [0.697, 6.719, 5.028], [0.775, 2.124, 6.871], [7.305, 1.989, 2.81], [8.967, 3.854, 6.209], [6.596, 8.252, 6.076], [4.287, 2.072, 8.02]], "Si": [[8.086, 10.766, 7.12], [1.51, 9.967, 1.889], [7.996, 3.498, 2.942], [1.565, 2.883, 5.688], [4.369, 2.378, 6.424], [3.699, 6.254, 2.336]], "Sn": [[1.612, 6.064, 6.695], [4.926, 2.885, 9.788], [6.825, 10.306, 10.427], [2.207, 4.064, 0.241], [1.808, 7.672, 0.263], [10.104, 5.081, 1.187], [9.969, 5.213, 4.813], [5.934, 8.848, 2.393], [7.763, 7.154, 7.336], [10.503, 10.468, 5.408], [9.791, 1.788, 10.39], [5.3, 7.401, 10.314], [5.213, 1.689, 1.846], [0.263, 2.161, 2.834], [7.71, 4.821, 10.203], [3.535, 10.676, 4.367], [2.008, 0.735, 10.401], [4.89, 10.829, 8.025], [2.046, 9.579, 7.344], [4.844, 7.369, 6.716], [8.2, 8.408, 4.509], [7.088, 4.1, 6.964]]}}, "run_times": ["r²SCAN response to a field in our DFT code, 4 runs (99 to 101 atoms): 27 to 36 s each on one H100."]}